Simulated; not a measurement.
{"formula": "BaNiPuO6", "space_group": "P2_1/c", "property": "relaxed structure and formation energy", "method": {"name": "r²SCAN+U (U = 2.4 eV on Ni)", "program": "dft", "known_error": "On oxides and halides with a U in our tests, it missed measured formation enthalpies by 0.03 eV per atom and volumes by 1% on average."}, "notes": ["A learned potential took the relaxation's first steps, and DFT finished it. No distortion of lower symmetry was looked for, except any that an order of spins or orbitals brings, so the crystal may be unstable against one.", "The values with spin–orbit coupling rest on a further run, with no atom moved and the spins started along c. All the others leave it out. With Pa to Cm we haven't tested the coupling's effect on the formation energy against measurement, and it can differ much between functionals and between programs.", "The hull is built from a list of measured and predicted phases of these elements, in the same method. Most of those were relaxed by a learned potential and then loosely by DFT, which in a few left the potential's cell as it was.", "The energies of the metals with a U, and of O₂, F₂ and Cl₂, each have a shift that is fitted to measured formation enthalpies.", "The density takes Pu's mass number as 244.", "A label such as O1 counts that element's sites, in the structure's order.", "The formation energy is relative to bcc Ba, Ni's fitted energy, distorted δ-Pu (not its usual form, antiferromagnetic in r²SCAN, unlike the real metal) and O₂'s fitted energy.", "Our list of phases has no other structure of this formula, so none was compared.", "A partly filled 5f shell has several states in r²SCAN, and a calculation can end in one that is up to 0.1 eV per atom above the lowest, with another gap and another ranking of the magnetic orders. An order of the 5f electrons can distort a crystal far more here than it really does: in our tests it strained a cubic one by 3.5%.", "The moments on plutonium are the spins alone, without the orbital moment, which opposes the spin and is usually as large or larger. The real moments on plutonium, and their order, may be quite different, or they may vanish.", "Plutonium has no stable isotope, so this crystal is radioactive.", "r²SCAN+U can choose the wrong magnetic order, or give one to a crystal that really has none."], "caution": "Some of these results are doubtful; see the notes after them.", "values": {"formation_energy_eV_per_atom": -2.252, "energy_above_hull_meV_per_atom": 108, "band_gap_eV": 0.94, "gap_is_direct": false, "least_direct_gap_eV": 0.99, "density_g_per_cm3": 6.42, "volume_Å3_per_atom": 15.41, "magnetic_order": "ferrimagnetic", "kind_of_order_is_decided_in_this_method": false, "net_moment_μB_per_formula_unit": 1.0, "formation_energy_with_spin_orbit_eV_per_atom": -2.326, "band_gap_with_spin_orbit_eV": 0.86, "dimensions_of_bonding": 3, "is_polar": false, "nearest_neighbours_Å": {"Ni–O": 1.88, "Pu–O": 1.94, "Ba–O": 2.64}, "neighbours": {"Ba": "6 O at 2.64 to 2.71 Å [BaO₆ octahedron, angles 75 to 109°; 3 more O at 3.56 to 3.65 Å]", "Ni": "6 O at 1.88 to 2.17 Å [NiO₆ octahedron, uneven bonds, angles 80 to 97°]", "Pu": "6 O at 1.94 to 2.05 Å [PuO₆ octahedron, angles 78 to 96°]", "O1 and O2": "1 Ni at 1.92 to 2.14 Å, 1 Pu at 1.94 to 2.03 Å and 1 Ba at 2.65 to 2.68 Å", "O3, O5 and O6": "1 Ni at 1.88 to 1.90 Å, 1 Pu at 2.01 to 2.05 Å and 1 Ba at 2.64 to 2.71 Å", "O4": "1 Pu at 1.95 Å, 1 Ni at 2.17 Å and 1 Ba at 2.69 Å"}, "shortest_distances_of_other_pairs_Å": {"Ni–Pu": 2.97}, "lowest_mixture_of_other_formulas": [{"formula": "BaPuO4", "space_group": "Pbcm", "share_of_atoms": 0.667, "formation_energy_eV_per_atom": -3.123, "structure_is_by_analogy": true}, {"formula": "Ni7O8", "space_group": "Fm-3m", "share_of_atoms": 0.238, "formation_energy_eV_per_atom": -1.166, "structure_is_from": "our own calculations"}, {"formula": "O2", "share_of_atoms": 0.095}], "energy_above_that_mixture_meV_per_atom": 108}, "structure": {"cell": {"a": 5.174, "b": 9.123, "c": 11.753, "beta": 90.65}, "sites": [["Ba", "4e", 0.2219, 0.24, 0.0046], ["Ni", "4e", 0.2578, 0.5866, 0.7488], ["Pu", "4e", 0.2492, 0.5792, 0.2398], ["O", "4e", 0.0489, 0.0579, 0.8417], ["O", "4e", 0.0551, 0.0608, 0.3571], ["O", "4e", 0.1207, 0.7449, 0.831], ["O", "4e", 0.3867, 0.7329, 0.1426], ["O", "4e", 0.4319, 0.0578, 0.1624], ["O", "4e", 0.4441, 0.0836, 0.6579]], "relaxed_in": "r²SCAN+U (U = 2.4 eV on Ni)", "before_relaxation": {"source": "a calculated one from the Alexandria database", "space_group": "P-31c", "cell": {"a": 5.38, "c": 11.684}, "sites": [["Ba", "2b", 0, 0, 0], ["Ni", "2c", "1/3", "2/3", 0.25], ["Pu", "2d", "2/3", "1/3", 0.25], ["O", "12i", 0.0136, 0.386, 0.6527]]}}, "notes_on_the_results": {"notes": ["The crystal's relaxation began in space group P-31c with 18 atoms in the primitive cell, and didn't keep that symmetry.", "Through its 6 O, Ba shares corners with 6 Ni and 6 Pu. Through its 6 O, Ni shares edges with 3 Pu, and corners with 6 Ba. Through its 6 O, Pu shares edges with 3 Ni, and corners with 6 Ba.", "The magnetic order is undecided, since the lowest states are too close to rank with confidence.", "The gap depends on the order: in r²SCAN+U and on the same k-points, another state, with opposed spins and no net moment, has a gap that is 0.15 eV wider.", "Occupations of the d shells' natural orbitals, out of 1 for each spin, with U = 2.4 eV on Ni: Ni, majority 1.00, 0.99 × 2, 0.98, 0.62 and minority 0.99 × 3, 0.37, 0.23.", "The electrons with a U may settle in several states, and this is the lowest that a search found in this cell. The orbitals with a U have less symmetry than the starting structure, and the atoms were free to follow.", "The band gap is indirect, from a point near k = (0.4, 0, 0.34) to Γ. Both edges of the gap belong to the majority spin. The least direct gap within one spin lies at Γ. r²SCAN puts the filled 5f levels of plutonium too high and the empty ones too low, so the real gap may be much wider than r²SCAN's, as it was by 1.5 to 2 eV in our tests of three dioxides. Here k is in the reciprocal axes of the conventional cell."]}, "run_times": {"relaxation_and_ground_state": ["The learned potential PET-OMat, first guess at the structure, which DFT may not use (18 atoms): 8 s on 4 vCPUs (Intel Xeon).", "r²SCAN+U single point, 9 runs (18 atoms): from 34 s (147 k-points, light settings) to 80 s (30 k-points, spin-polarised) on 4 vCPUs (Intel Xeon), summing to 8.1 min.", "r²SCAN+U single point, 100 runs (spin-polarised): from 7 s (18 atoms, 144 k-points, light settings) to 20 min (72 atoms, 36 k-points) on 16 vCPUs, summing to 3.3 h.", "r²SCAN+U single point, 4 runs (spin-polarised, light settings): from 4.3 min to 6.8 min (both of those: 36 atoms, 96 k-points) on 32 vCPUs (Intel Xeon), summing to 23 min.", "r²SCAN+U search for the lowest filling of the orbitals, 3 runs (18 atoms, 12 k-points, spin-polarised, light settings): 40 s to 2.0 min each on 4 vCPUs (Intel Xeon), summing to 3.6 min.", "r²SCAN+U search for the lowest filling of the orbitals (72 atoms, 4 k-points, spin-polarised, light settings): 2.0 min on 16 vCPUs (Intel Xeon).", "r²SCAN+U relaxation, 10 runs (spin-polarised): from 1.9 min (18 atoms, 147 k-points, 5 steps) to 71 min (72 atoms, 24 k-points, 19 steps) on 16 vCPUs, summing to 3.3 h.", "r²SCAN+U single point with band energies, 3 runs (36 atoms, spin-polarised): from 2.6 min (72 k-points, bands at 27 k-points) to 12 min (72 k-points, bands at 108 k-points) on 16 vCPUs, summing to 18 min.", "r²SCAN+U+SOC single point with band energies (36 atoms, 30 k-points, bands at 16 k-points): 17 min on 16 vCPUs (Intel Xeon).", "Together these used 129 vCPU-hours."]}}